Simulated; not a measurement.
{"formula": "Y3Sb5O12", "space_group": "I-43m", "property": "phonon spectrum", "method": {"name": "harmonic phonons by finite displacements in r²SCAN", "program": "The DFT code for the forces and phonopy 4.13 for the interpolation, with our own scripts for the force constants and sums", "known_error": "In our tests of r²SCAN on insulators without moments, the highest optical frequency at Γ, without any longitudinal shift, was typically 1.3% from the measured one (91 crystals) and the entropy at 298 K 1.2% (62), with nine in ten within about 6 and 4%, but one soft polar mode was 30% too low."}, "notes": ["The force constants are from frozen waves at 3 distinct wavevectors, on a superlattice that is at least 18 Å across.", "The LO–TO splitting is from Born charges and ε∞ found by perturbation theory with r²SCAN.", "The optical frequencies at Γ are without the shift of the longitudinal modes.", "The sums over the modes are given whether or not the crystal survives to each temperature, and leave out anharmonicity and thermal expansion.", "An instability between the calculated wavevectors could be missed, as could a weak one to a uniform strain.", "The Debye temperature is that of a Debye spectrum with the same mean frequency, and can lie far from the usual one, which rests on the sound waves.", "The dispersion's lines are in the reciprocal axes of the conventional cell, and run from Γ up to the wave that doubles the primitive cell. A point with * is interpolated, which is least sure for the lowest branches, and can make a real mode imaginary. At ζ = 0 the longitudinal modes have their shift for that direction. Only the lowest and the highest modes are listed, and … stands for the rest.", "The values leave out spin–orbit coupling.", "The remaining notes are on the crystal's structure and ground state.", "The gap in r²SCAN is typically 20 to 30% too narrow, by our tests."], "structure": {"cell": {"a": 10.788}, "sites": [["Y", "12d", 0.25, 0.5, 0], ["Sb", "8c", 0.2424, 0.2424, 0.2424], ["Sb", "12e", 0.2825, 0, 0], ["O", "24g", 0.0999, 0.0999, 0.3968], ["O", "24g", 0.1394, 0.1394, 0.6606]], "relaxed_in": "r²SCAN", "starting_structure": "a calculated one from the Materials Project"}, "values": {"has_imaginary_modes": false, "highest_frequency_cm-1": 713, "optical_frequencies_at_gamma_cm-1": [71, 71, 71, 81, 81, 81, 82, 82, 82, 101, 101, 101, 110, 110, 110, 121, 121, 123, 123, 123, 127, 127, 132, 148, 148, 148, 150, 156, 156, 156, 162, 162, 162, 165, 165, 165, 166, 191, 191, 191, 227, 227, 227, 227, 227, 227, 244, 244, 249, 249, 249, 249, 254, 254, 254, 256, 256, 256, 264, 264, 270, 270, 270, 295, 295, 306, 306, 306, 319, 319, 319, 323, 323, 323, 339, 352, 352, 373, 380, 380, 380, 442, 442, 442, 443, 443, 443, 480, 480, 480, 483, 529, 529, 549, 549, 549, 567, 567, 567, 582, 582, 582, 586, 586, 617, 633, 633, 633, 649, 649, 649, 663, 663, 682, 685, 685, 685], "highest_longitudinal_frequency_at_gamma_cm-1": 702, "frequencies_at_zone_boundary_cm-1": {"N": [47, 51, 61, 66, 66, 70, 73, 73, 82, 83, 88, 89, 93, 94, 100, 104, 109, 112, 120, 122, 124, 130, 133, 133, 135, 139, 141, 142, 142, 143, 150, 152, 159, 162, 163, 167, 168, 179, 180, 185, 187, 191, 201, 202, 214, 218, 219, 227, 227, 227, 230, 235, 239, 243, 246, 248, 254, 256, 257, 267, 268, 273, 277, 284, 285, 292, 296, 298, 301, 302, 304, 308, 311, 318, 323, 327, 332, 344, 346, 361, 364, 373, 386, 404, 427, 428, 434, 472, 473, 478, 479, 483, 484, 504, 520, 533, 533, 546, 557, 564, 568, 569, 571, 587, 601, 615, 622, 627, 627, 628, 638, 646, 646, 646, 668, 672, 674, 679, 684, 707], "H": [55, 55, 55, 66, 66, 66, 81, 81, 81, 81, 81, 81, 92, 92, 92, 111, 111, 111, 119, 119, 120, 120, 120, 133, 148, 148, 148, 149, 149, 153, 159, 159, 159, 163, 163, 163, 176, 176, 176, 182, 186, 186, 186, 197, 197, 221, 221, 221, 226, 226, 226, 229, 229, 229, 260, 260, 260, 264, 264, 264, 270, 270, 270, 272, 272, 277, 300, 300, 300, 301, 301, 308, 308, 308, 332, 332, 332, 341, 366, 366, 366, 373, 373, 418, 424, 424, 424, 480, 480, 480, 488, 488, 488, 501, 501, 536, 536, 536, 554, 570, 570, 570, 597, 597, 597, 611, 624, 624, 624, 625, 625, 650, 650, 650, 664, 664, 679, 679, 679, 713]}, "dispersion_cm-1": {"(ζ, 0, 0)": {"ζ = 0": [0, 0, 0, 71, 71, 71, 81, 81, 82, 82, 82, 87, 101, 101, 102, 110, 110, 110, 121, 121, 123, 123, 125, 127, 127, 132, 148, 148, 148, 150, "…", 649, 649, 649, 663, 663, 682, 685, 685, 702], "ζ = 1/2*": [38, 38, 65, 67, 68, 68, 74, 74, 84, 88, 89, 89, 89, 93, 98, 98, 109, 109, 122, 123, 124, 124, "…", 664, 671, 674, 683, 683, 708], "ζ = 1": [55, 55, 55, 66, 66, 66, 81, 81, 81, 81, 81, 81, 92, 92, 92, 111, 111, 111, 119, 119, 120, 120, 120, 133, 148, 148, 148, 149, 149, 153, 159, 159, 159, 163, 163, 163, 176, 176, 176, "…", 625, 625, 650, 650, 650, 664, 664, 679, 679, 679, 713]}, "(ζ, ζ, 0)": {"ζ = 0": [0, 0, 0, 71, 71, 71, 81, 81, 82, 82, 82, 87, 101, 101, 102, 110, 110, 110, 121, 121, 123, 123, 125, 127, 127, 132, 148, 148, 148, 150, "…", 649, 649, 649, 663, 663, 682, 685, 685, 702], "ζ = 1/4*": [28, 33, 49, 69, 69, 71, 74, 75, 84, 85, 87, 90, 93, 96, 99, "…", 667, 677, 684, 685, 705], "ζ = 1/2": [47, 51, 61, 65, 66, 70, 73, 73, 82, 83, 88, 89, 93, 94, 100, 104, "…", 672, 674, 679, 684, 707]}, "(ζ, ζ, ζ)": {"ζ = 0": [0, 0, 0, 71, 71, 71, 81, 81, 82, 82, 82, 87, 101, 101, 102, 110, 110, 110, 121, 121, 123, 123, 125, 127, 127, 132, 148, 148, 148, 150, "…", 649, 649, 649, 663, 663, 682, 685, 685, 702], "ζ = 1/2*": [54, 54, 65, 65, 65, 68, 68, 68, 81, 81, 81, 94, 99, 102, 102, 102, 115, 115, 127, 127, 127, 129, 129, 129, 132, 132, 132, 141, 141, 141, 157, 157, 158, 158, 158, 158, 180, 180, 180, "…", 627, 627, 627, 644, 644, 644, 674, 674, 676, 676, 676, 707], "ζ = 1": [55, 55, 55, 66, 66, 66, 81, 81, 81, 81, 81, 81, 92, 92, 92, 111, 111, 111, 119, 119, 120, 120, 120, 133, 148, 148, 148, 149, 149, 153, 159, 159, 159, 163, 163, 163, 176, 176, 176, "…", 625, 625, 650, 650, 650, 664, 664, 679, 679, 679, 713]}}, "density_of_states": {"bin_width_cm-1": 40, "percent_of_modes": [0, 6, 8, 13, 8, 9, 9, 8, 5, 3, 3, 3, 3, 3, 5, 5, 6, 2]}, "mean_frequency_cm-1": 313, "mean_frequency_by_element_cm-1": {"Y": 180, "Sb": 168, "O": 407}, "debye_temperature_of_the_mean_frequency_K": 601, "widest_gap_cm-1": 17, "branch_groups": [{"branches": 114, "range_cm-1": [0, 650], "kinetic_energy_percent": {"O": 58, "Sb": 26, "Y": 16}}, {"branches": 5, "range_cm-1": [663, 685], "kinetic_energy_percent": {"O": 94}}, {"branches": 1, "range_cm-1": [702, 713], "kinetic_energy_percent": {"O": 92}}], "zero_point_energy_meV_per_atom": 58.2, "vibrational_free_energy_meV_per_atom": {"50 K": 58, "100 K": 56, "200 K": 44, "298 K": 24, "600 K": -74, "1000 K": -260}, "vibrational_entropy_J_per_K_mol_atoms": {"50 K": 1.9, "100 K": 6.5, "200 K": 15.6, "298 K": 22.9, "600 K": 38.3, "1000 K": 50.6}, "isochoric_heat_capacity_J_per_K_mol_atoms": {"50 K": 4.0, "100 K": 9.6, "200 K": 16.6, "298 K": 20.1, "600 K": 23.5, "1000 K": 24.4}, "isochoric_specific_heat_at_298_K_J_per_g_K": 0.376, "mean_on_site_force_constant_N_per_m": {"Y": 219, "Sb": 313, "O": 185}, "rms_displacement_along_one_axis_at_298_K_Å": {"Y": 0.08, "Sb": 0.077, "O": 0.093}, "rms_displacement_along_one_axis_at_0_K_Å": {"Y": 0.037, "Sb": 0.034, "O": 0.059}}, "ground_state": {"method": "r²SCAN", "program": "dft", "energy_above_hull_meV_per_atom": 0, "magnetic_order": "none"}, "notes_on_the_results": {"notes": ["The zone's boundary is listed only where a wave doubles the cell. The softest mode there has 61% of its kinetic energy on Sb, 24% on Y and 15% on O, and moves the atoms mostly across the wavevector."]}, "run_times": {"this_property": ["r²SCAN single point (40 atoms, 32 k-points): 42 s on 4 vCPUs (AMD EPYC).", "r²SCAN single point, 53 runs: from 24 s (40 atoms, 32 k-points) to 71 s (80 atoms, 16 k-points) on 16 vCPUs (AMD EPYC), summing to 40 min.", "r²SCAN DFPT permittivity and Born charges with their ground state (40 atoms, 3×3×3 k-mesh, further k-points of its own for the field's response): 21 s on 16 vCPUs (AMD EPYC).", "phonopy, phonon spectrum and thermal properties from given force constants (40 atoms): 5 s on 4 vCPUs (AMD EPYC).", "phonopy, phonon density of states from given force constants (40 atoms): 3 s on 4 vCPUs (AMD EPYC).", "phonopy, phonon dispersion from given force constants (40 atoms): 2 s on 4 vCPUs (AMD EPYC).", "Together these used 11 vCPU-hours."]}}